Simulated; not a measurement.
{"formula": "RbAg2SbS4", "space_group": "P3_221", "property": "an insulator's gap by GW with its levels iterated, and r²SCAN's screening held", "method": {"name": "evGW₀, starting from the crystal as relaxed in r²SCAN+rVV10", "program": "VASP 6.6.1; our DFT code", "as_run": ["evGW₀, by VASP on top of our DFT code's G₀W₀, on the structure that r²SCAN+rVV10 relaxed in our DFT code, without spin–orbit coupling or phonons. The levels in G are iterated, while the orbitals and the screening stay r²SCAN's."], "by_quantity": ["band gap, least direct gap: evGW₀"], "in_general": "The quasiparticle levels are put back into the Green's function until they reproduce themselves, while the orbitals and the screening stay r²SCAN's. That suits s and p semiconductors, and fails where r²SCAN's bands are poor. Spin–orbit coupling and phonons are left out. On nine simple solids it missed measured gaps, with phonons' effect removed, by 0.1 eV on average and 0.4 at worst. Those tests extrapolated the basis, where this calculation takes our DFT code's correction for it, and their errors needn't hold where compact d or f levels form a band edge. Our DFT code calculates the first step and VASP the further cycles. Our own scripts extrapolate the first step in k-points, apply our DFT code's correction for the incomplete basis, add the cycles' change, and interpolate onto denser bands."}, "notes": ["evGW₀, by VASP on top of our DFT code's G₀W₀, on the structure that r²SCAN+rVV10 relaxed in our DFT code, without spin–orbit coupling or phonons. The levels in G are iterated, while the orbitals and the screening stay r²SCAN's."], "caution": "Some of these results are doubtful; see the notes after them.", "values": {"band_gap_by_evGW₀_in_eV": 2.31, "least_direct_gap_by_evGW₀_in_eV": 2.44}, "structure": {"cell": {"a": 6.617, "c": 16.616}, "sites": [["Rb", "3a", 0.4462, 0, "2/3"], ["Ag", "6c", 0.0952, 0.3912, 0.5719], ["Sb", "3b", 0.2795, 0, "1/6"], ["S", "6c", 0.0189, 0.4969, 0.948], ["S", "6c", 0.0948, 0.7605, 0.5071]], "relaxed_in": "r²SCAN+rVV10", "starting_structure": "a measured one from the Crystallography Open Database"}, "notes_on_the_results": {"notes": ["Band gap by evGW₀: 2.31 eV, indirect, from A to Γ. At their nearest, the two edges' k-points lie 0.19 Å⁻¹ apart. The least direct gap is 2.44 eV, at a point near k = (0, 0, 0.09). Here k is in the reciprocal axes of the conventional cell.", "Between the two edge states r²SCAN gives a gap of 1.05 eV, one step of GW from it gives 2.10 and evGW₀ gives 2.31.", "One step keeps only the share Z of the correction, 0.74 at the top and 0.77 at the bottom.", "Convergence: the first step is our DFT code's, extrapolated in its k-mesh, and with that program's own correction for its incomplete basis, which VASP's cycles lack. What the cycles add to it is VASP's, on 4 k-points with the screening cut off at 100 eV. The numerical error is about ±0.28 eV, its largest part from the first step. That error's share from the basis isn't measured for this crystal, but is taken as 40% of G₀W₀'s correction for it, and at least 0.25 eV, with more for the cycles.", "The compact d levels of Ag converge very slowly with the basis in GW, so where they form a band edge, the gap rests on our DFT code's correction for that basis, and may be off by a few tenths of an eV. Spin–orbit coupling changes r²SCAN's gap by under 0.02 eV, which isn't included."], "on_the_method": {"caveats": ["The compact d levels of Ag converge very slowly with the basis in GW, so where they form a band edge, the gap rests on our DFT code's correction for that basis, and may be off by a few tenths of an eV.", "The numerical error is about ±0.28 eV, its largest part from the first step. That error's share from the basis isn't measured for this crystal, but is taken as 40% of G₀W₀'s correction for it, and at least 0.25 eV, with more for the cycles."], "uncertainty_of_the_calculation": {"band gap": "0.28 eV"}}}, "run_times": {"this_calculation": ["Our DFT code, G₀W₀@r²SCAN quasiparticle energies with their ground state (24 atoms, 4 k-points, 1,560 bands, 100 eV screening cutoff): 67 s on 4 vCPUs (AMD EPYC).", "Our DFT code, G₀W₀@r²SCAN quasiparticle energies with their ground state (24 atoms, 9 k-points, 1,560 bands, 100 eV screening cutoff): 74 s on 16 vCPUs (Intel Xeon).", "Our DFT code, G₀W₀@r²SCAN quasiparticle energies without the basis correction, with their ground state (24 atoms, 9 k-points, 1,560 bands, 100 eV screening cutoff): 43 s on 16 vCPUs (Intel Xeon).", "Our DFT code, G₀W₀@r²SCAN quasiparticle energies with the basis correction, with their ground state (24 atoms, 9 k-points, 885 bands, 101 eV screening cutoff): 53 s on 16 vCPUs (Intel Xeon).", "Our DFT code, r²SCAN+rVV10 single point with band energies (24 atoms, 36 k-points, bands at 2 k-points): 33 s on 4 vCPUs (AMD EPYC).", "Our DFT code, r²SCAN single point, 2 runs (24 atoms): 26 s (36 k-points) and 47 s (72 k-points) on 4 vCPUs (AMD EPYC).", "Our DFT code, r²SCAN single point with band energies, 2 runs (24 atoms, 36 k-points): 20 s (bands at 18 k-points) and 55 s (bands at 33 k-points) on 16 vCPUs.", "Our DFT code, r²SCAN single point with band energies, 3 runs (24 atoms, 36 k-points, bands at 6 k-points): 30 to 36 s each on 4 vCPUs (AMD EPYC), summing to 1.7 min.", "Our DFT code, r²SCAN+SOC single point with band energies (24 atoms, 36 k-points, with a search for the band edges over many further k-points): 79 s on 16 vCPUs (Intel Xeon)."]}}